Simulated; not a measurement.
{"formula": "ScHf2NbN4", "space_group": "P2/m", "property": "optical response and colour of a metal", "method": {"name": "r²SCAN", "program": "dft", "known_error": "In our tests on 21 metals, its reflectance near 633 nm missed the measured one by 4 percentage points in the median, but by 19 to 28 in copper, TiN and AuAl₂, and in an earlier test by 38 in VN."}, "notes": ["The spectrum is that of independent particles, without local fields or spin–orbit coupling. The free electrons' damping isn't calculated, but taken as 0.1 eV. The transitions between bands are smeared by 0.1 eV, and their lifetimes, which would smooth peaks and dips, are left out.", "A reflectance is a flat surface's at normal incidence, and the colour is that of its mirror reflection in daylight. They and ε are means over polarisations. The film is free-standing and has that mean ε, and the sunlight is AM1.5G. The sphere is far smaller than the wavelength, and a value for a range is a mean over photon energy.", "The lowest plasmon is taken as the first energy at which ε₁ rises through zero with an ε₂ under 2, or under 5 if that zero is sharp. The strongest peak of energy loss can lie far higher. Over 8 eV ε₁ often grazes zero, so the plasmon can be many eV wide, and another zero could have counted. Its energy hasn't been tested against measurement."], "structure": {"cell": {"a": 5.47, "b": 3.173, "c": 5.522, "beta": 109.45}, "sites": [["Sc", "1a", 0, 0, 0], ["Hf", "1e", 0.5, 0.5, 0], ["Hf", "1g", 0.5, 0, 0.5], ["Nb", "1f", 0, 0.5, 0.5], ["N", "2m", 0.2557, 0, 0.7558], ["N", "2n", 0.2551, 0.5, 0.2482]], "relaxed_in": "r²SCAN", "starting_structure": "a calculated one from the Alexandria database"}, "values": {"unscreened_plasma_energy_of_free_electrons_eV": 6.23, "least_unscreened_plasma_energy_over_polarisations_eV": 4.96, "polarisation_of_plasmon_and_onset": "in the direction in which the crystal conducts best", "lowest_plasmon_eV": 15.07, "interband_onset_eV": null, "reflectance_percent": {"450 nm": 57, "550 nm": 77, "633 nm": 82, "650 nm": 82}, "permittivity_at_633_nm": {"ε1": -15, "ε2": 7.5}, "interband_ε2": {"0.5 eV": 8.4, "0.75 eV": 40, "1 eV": 21, "1.25 eV": 47, "1.5 eV": 19, "2 eV": 6.5, "3 eV": 2.4, "5 eV": 3.6}, "plasmonic_quality_−ε1/ε2_at_633_nm": 2.0, "colour_CIELAB": {"L*": 90, "a*": -3, "b*": 16, "C*": 16}, "sunlight_absorbed_by_an_opaque_piece_percent": 25, "daylight_through_a_10_nm_film_percent": 49, "width_of_hyperbolic_range_eV": 0.24, "absorption_of_a_small_sphere_in_water_um2_per_um3": {"400 to 700 nm": 48, "700 to 1350 nm": 2.3}, "mean_interband_ε2_from_800_to_2500_nm": 30}, "ground_state": {"method": "r²SCAN", "program": "dft", "energy_above_hull_meV_per_atom": 74, "magnetic_order": "none"}, "notes_on_the_results": {"notes": ["The free electrons' plasma energy is 6.23 eV (7.4 along b, 6.1 at 14° from a and 5.0 at 33° from c). The plasmon is given for light polarised in the direction in which the crystal conducts best. That polarisation's ε₁ first rises through zero at 3.10 eV, but with an ε₂ of 2.0 that is too damped to count as a plasmon. With such a loss a zero counts only if its width is under a fifth of its energy, and this one's width is 0.68 eV. The lowest zero that is sharp, or has little loss, is the plasmon at 15.07 eV.", "Up to 8 eV, the mean ε₂ of the transitions between bands has local peaks of 40 at 0.8 eV and 48 at 1.2 eV. For light polarised in the direction in which the crystal conducts best, the ε₂ of the transitions between bands is already over 1 at 0.3 eV, the lowest energy that is looked at, so no onset is given. A clear window, in which it stays under 1 just above the plasmon, is looked for only where the plasmon lies under 5 eV.", "At 633 nm, depending on the polarisation, the reflectance runs from 77 to 85%, a contrast of 8 points.", "Between 0.5 and 5 eV, a small sphere of it in water absorbs with its most prominent peak at 2.81 eV, where its cross-section for each volume is 90 μm² per μm³ and ε is −4.0 + 3.1i for the polarisation that absorbs most. The sphere's plasmon needs ε₁ near −3.5 and a small ε₂.", "From 0.85 eV to 1.09 eV the crystal is hyperbolic: ε₁ is negative for one polarisation and positive for another, and in both larger in size than ε₂. The loss matters least at 0.96 eV, where ε is −56 + 14i along b and 33 + 12i perpendicular to the ab plane. Its lower end is set by the positive ε₁, and just beyond it ε is 6.8 + 7.9i perpendicular to the ab plane. Its upper end is set by the positive ε₁, and just beyond it ε is 56 + 59i perpendicular to the ab plane."]}, "run_times": {"this_property": ["r²SCAN single point with independent-particle optics (8 atoms, 686 k-points, 101 bands, k·p interpolation between the k-points): 2.2 min on 4 vCPUs (AMD EPYC)."]}}